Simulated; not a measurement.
{"formula": "C14H11N3S2", "space_group": "P-1", "property": "refractive index and optical absorption", "method": {"name": "r²SCAN+rVV10 by independent particles, moved to HSE06's gap, without excitons, local fields, phonons or spin–orbit coupling", "program": "dft", "known_error": "In our tests on three crystals of molecules or rare-gas atoms the refractive index was 6 to 9% too high, partly because their relaxed cells are denser than the measured ones."}, "notes": ["Local fields, which are strong in a molecule or a molecular ion, would lower the index most along its bonds, and can halve the birefringence.", "The onsets rest on HSE06's gap, which is too narrow in such crystals, and leave out excitons, which lower a real edge and so take back much of that error, or reverse it. In our two tests, that gap lay 0.3 and 0.4 eV above the measured edge of absorption.", "Coordinates of k are in the reciprocal axes of the conventional cell."], "caution": "The crystal's structure or ground state is in some doubt; see the notes after the results.", "values": {"refractive_index_at_long_wavelengths": 2.2, "electronic_permittivity": 5.03, "refractive_index_at_589_nm": 2.15, "refractive_index_at_589_nm_by_polarisation": {"at 12° from c": 2.71, "at 20° from a": 1.54, "at 12° from b": 2.26}, "birefringence_at_long_wavelengths": 1.112, "birefringence_at_589_nm": 1.167, "abbe_number": null, "onset_of_direct_absorption_at_1_per_μm_eV": 1.79, "onset_above_band_gap_eV": 0.07, "onset_of_direct_absorption_at_10_per_μm_eV": 1.86, "direct_absorption_at_589_nm_per_μm": 37, "efficiency_of_an_ideal_solar_cell_0.5_μm_thick_by_direct_absorption_percent": 25.3}, "structure": {"cell": {"a": 7.268, "b": 7.988, "c": 12.041, "alpha": 73.89, "beta": 79.1, "gamma": 64}, "sites": [["C", "2i", 0.0833, 0.3358, 0.307], ["C", "2i", 0.0909, 0.154, 0.335], ["C", "2i", 0.1248, 0.4192, 0.192], ["C", "2i", 0.1585, 0.8654, 0.2564], ["C", "2i", 0.1716, 0.3186, 0.1059], ["C", "2i", 0.176, 0.137, 0.1377], ["C", "2i", 0.2177, 0.991, 0.0741], ["C", "2i", 0.3074, 0.9068, 0.8902], ["C", "2i", 0.3222, 0.7182, 0.9211], ["C", "2i", 0.3466, 0.9863, 0.7713], ["C", "2i", 0.3737, 0.612, 0.8377], ["C", "2i", 0.3866, 0.2657, 0.5855], ["C", "2i", 0.3934, 0.8787, 0.6884], ["C", "2i", 0.4077, 0.6928, 0.7215], ["H", "2i", 0.0472, 0.414, 0.3742], ["H", "2i", 0.0612, 0.0794, 0.4215], ["H", "2i", 0.1206, 0.5619, 0.1721], ["H", "2i", 0.2045, 0.3761, 0.0156], ["H", "2i", 0.2755, 0.2532, 0.5423], ["H", "2i", 0.2958, 0.658, 1.0117], ["H", "2i", 0.3708, 0.4131, 0.5604], ["H", "2i", 0.3914, 0.4649, 0.8619], ["H", "2i", 0.4218, 0.9385, 0.598], ["H", "2i", 0.4503, 0.6085, 0.6566], ["H", "2i", 0.4562, 0.8257, 0.4399], ["N", "2i", 0.1379, 0.0603, 0.2496], ["N", "2i", 0.202, 0.8332, 0.1509], ["N", "2i", 0.2613, 0.0266, 0.9631], ["S", "2i", 0.1302, 0.7283, 0.3843], ["S", "2i", 0.3333, 0.218, 0.7402]], "relaxed_in": "r²SCAN+rVV10", "starting_structure": "a measured one from the Crystallography Open Database"}, "ground_state": {"method": "r²SCAN+rVV10", "program": "dft", "energy_above_hull_meV_per_atom": 234, "magnetic_order": "none"}, "notes_on_the_results": {"notes": ["Every transition is moved up by 0.54 eV, which makes the least direct gap 1.79 eV, as in HSE06. The band gap in HSE06 is 1.72 eV, and without phonons nothing is absorbed between the two.", "The transition across r²SCAN+rVV10's least direct gap, at a point near k = (0.4, −0.24, 0), is weak: its Kane energy 2|p|²/m is 0.05 eV, as a mean over polarisations. The first transition at that point whose mean Kane energy is 1 eV or more lies 2.85 eV higher. But absorption is strong just above that gap, so the transition across the least direct gap doesn't describe the edge.", "Some polarisation reaches 1 per μm at 1.79 eV, and at 1.92 eV all of them do, a spread of 0.13 eV. The first polarisation lies nearly perpendicular to the ab plane and the last at 30° from b, 85° apart.", "Up to 9 eV, the mean ε₂, smoothed by 0.1 eV, has 6 peaks, of which the lowest in energy and the most prominent are 9.5 at 2.0 eV, 2.3 at 3.4 eV, 4.6 at 4.7 eV and 3.1 at 5.7 eV.", "Light of 589 nm lies above the direct gap, so the index there is the real part of a complex one, which we haven't tested and which can change fast with the wavelength. The mean index doesn't rise from 656 nm to 486, where it is 3.20 and 1.96, so it has no Abbe number.", "The mean indices, the absorption, its onsets and the efficiency are from n and k averaged over the three principal polarisations, whose permittivities are the eigenvalues of the complex tensor. The electronic permittivity is the mean of those eigenvalues in the static limit, and so needn't be the mean index squared. At 589 nm the three polarisations have indices of 1.44, 2.26 and 2.75, and coefficients 4πk/λ of 7.1, 1.5 and 102 per μm. The principal polarisations aren't all linear here, so their indices differ from those of linear ones, which give the birefringence. The onsets that are given for single polarisations are for linear ones, which needn't be these. Where the polarisations differ much, a real film or powder can be far from their mean, depending on its grains' size and orientation. Strong transitions at lower photon energies push at least one polarisation's ε₁ near or below zero there. Local fields and those transitions' lifetimes would move and weaken that resonance, so the values at this wavelength are only rough.", "Sunlight (AM1.5G) offers 21.9 mA/cm² above the band gap of 1.72 eV, of which a film 500 nm thick on a mirror, with no reflection at its front, absorbs 19.4 by direct transitions. With only the radiative loss of a perfect absorber with that gap, a film's efficiency would be 25.3%.", "At photon energies where a polarisation has a negative ε₁ and an ε₂ under 0.05, it reflects light and hardly absorbs it, so its k counts as zero in the absorption, the onsets and the efficiency.", "The remaining notes are on the crystal's structure and ground state.", "In our tests on crystals of molecules, so narrow a gap in r²SCAN+rVV10 was typically 25 to 40% narrower than HSE06's, which may itself be too narrow."]}, "run_times": {"this_property": ["HSE06 single point with band energies (60 atoms, 18 k-points, bands at 7 k-points): 50 s on 32 vCPUs (Intel Xeon).", "r²SCAN+rVV10 single point with independent-particle optics (60 atoms, 32 k-points, 16-point k-mesh for the optics, 240 bands, k·p interpolation between the k-points): 69 s on 16 vCPUs (Intel Xeon).", "r²SCAN+rVV10 single point with independent-particle optics (60 atoms, 32 k-points, 1 k-point for the optics, 72 empty bands): 38 s on 16 vCPUs (Intel Xeon).", "Together these used 55 vCPU-minutes."]}}